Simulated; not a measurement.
{"series": "Ti(N(CH3)2)2Cl* + AlH(CH3)2Cl* → Ti(N(CH3)2)2(CH3)Cl* + AlH(CH3)Cl*, on the clean faces of conductors", "what_changes": "the face", "about": "These values are gathered from the members' own records, and the series may have further members that aren't given here. A pair of members is compared in the methods that have both. The methods disagree on it if two put it in opposite orders, each by more than any stated margin, and it's otherwise too close to tell if one is within that margin. Signs are counted likewise. A percentage is null where the mean size is within the margin. Agreement between methods doesn't show that they're right.", "quantities": [{"quantity": "the reaction's energy, in eV", "methods_and_checks": ["Plane-wave PAW DFT. rev-vdW-DF2 made the structures and vibrations, from starts that learned potentials proposed, and r²SCAN+rVV10, optB88-vdW and RPBE are single points on those structures. optB88-vdW is close kin to rev-vdW-DF2, so their agreement shows little, and RPBE has no dispersion, so it binds large fragments too weakly. A star marks what is adsorbed. Each fragment is alone in its cell on a clean face, where a film that grows is crowded and rough. Energies are electronic, with no zero-point energy unless they say so. Against 9 binding energies of H, O and small molecules on Ru, Rh and Ir, derived from measurements, the mean absolute error was 0.33 eV (29% of the mean size) in rev-vdW-DF2, 0.49 (43%) in r²SCAN+rVV10, 0.33 (29%) in optB88-vdW and 0.29 (25%) in RPBE. In rev-vdW-DF2, all of them were too strong. RPBE's error is mostly that of NH₃ and two alkanes, which it binds too weakly or not at all. In rev-vdW-DF2, 7 differences between them of over 0.2 eV (0.61 on average) were 25% off, and 100% had the right sign. So rev-vdW-DF2 missed our pass mark (0.2 eV and 25%, with differences under 50% off and 85% right in sign). Trends between faces are barely tested. No measured case had a halogen, a precursor or a large ligand, or was on Mo or a compound. In all 26 whole reactions that were checked against tabulated enthalpies (of metal halides, carbonyls and RuO₄), all four methods put the way from the gaseous precursor to the film too far uphill, by a mean 1.6 to 1.9 eV a molecule (47% to 57% of the mean size). Their spread doesn't show this error, and how it's shared among the steps is unknown."], "members": [{"member": "Al₃Ti(110)", "rev-vdW-DF2": 0.01, "r²SCAN+rVV10": 0.02, "optB88-vdW": 0.01, "RPBE": 0.18}, {"member": "γ-TiAl(110)", "note": "AlH(CH3)2Cl* is 0.19 eV higher in rev-vdW-DF2 in the lowest pose found with no bond past the usual limit.", "rev-vdW-DF2": 0.0, "r²SCAN+rVV10": 0.07, "optB88-vdW": -0.06, "RPBE": 0.1}]}, {"quantity": "the barrier, as the rise from the reactants to the highest of them, the top and the products, in eV"}]}